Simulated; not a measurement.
{"formula": "HfN", "space_group": "P6_3/mmc", "property": "plasma frequency and Fermi velocity", "method": {"name": "r²SCAN", "program": "The DFT code and BoltzTraP2 26.3.1", "known_error": "In our tests on 28 metals, its plasma frequencies missed the measured ones by 13% in the median and were mostly too high, most of all in the magnets Fe and FeSn, at 1.7 and 2.6 times the measured."}, "notes": ["BoltzTraP2 interpolated the bands from 5580 irreducible k-points. The sums over the Fermi surface are at 300 K, without spin–orbit coupling. The plasma frequency is Drude's, unscreened. All electrons are taken to have one mean free path λ, which isn't calculated. Correlations that make electrons heavier are left out."], "caution": "The crystal's structure or ground state is in some doubt; see the notes after the results.", "values": {"plasma_frequency_eV": 5.46, "rms_fermi_velocity_1e5_m_per_s": 7.67, "resistivity_times_mean_free_path_1e-16_ohm_m2": 12.9, "lowest_plasma_frequency_eV": 3.72, "highest_plasma_frequency_eV": 7.87, "resistivity_times_mean_free_path_along_best_axis_1e-16_ohm_m2": 6.11, "resistivity_times_mean_free_path_along_worst_axis_1e-16_ohm_m2": 28.7}, "measured": ["Measured on HfN (Fm-3m): plasma energy 8.01 eV (film, 295 K, Drude-Lorentz fit to published optical spectra).", "Measured on HfN (Fm-3m): plasma energy 8.09 eV (film, 295 K, Drude-Lorentz fit to published optical spectra)."], "structure": {"cell": {"a": 3.144, "c": 5.426}, "sites": [["Hf", "2c", "1/3", "2/3", 0.25], ["N", "2a", 0, 0, 0]], "relaxed_in": "r²SCAN", "starting_structure": "a calculated one from the Alexandria database"}, "ground_state": {"method": "r²SCAN", "program": "dft", "energy_above_hull_meV_per_atom": 52, "magnetic_order": "none"}, "notes_on_the_results": {"notes": ["The plasma frequency is 3.72 eV in the ab plane and 7.87 along c, with a root mean square of 5.46. On their own k-mesh, these sums have 0.23 states per eV and atom at the Fermi level.", "The resistivity times λ is 28.7 × 10⁻¹⁶ Ω m² in the ab plane and 6.11 along c, with a harmonic mean of 12.9.", "The remaining notes are on the crystal's structure and ground state.", "The crystal lies 52 meV per atom above another structure of this formula, one from OQMD in space group P6_3/mmc too but with its atoms arranged differently.", "Another structure of this formula, a measured one (COD 1539063) in space group Fm-3m, lies 13 meV per atom below the crystal."]}, "run_times": {"this_property": ["r²SCAN single point with band energies, 7 runs (4 atoms, 1,176 k-points): from 9 s (bands at 135 k-points) to 15 s (bands at 765 k-points) on 4 vCPUs (AMD EPYC), summing to 84 s.", "r²SCAN single point with band energies, 3 runs (4 atoms, 1,176 k-points): from 9 s (bands at 2,093 k-points) to 12 s (bands at 2,790 k-points) on 16 vCPUs (AMD EPYC), summing to 32 s.", "BoltzTraP2, band interpolation and Boltzmann transport, 4 runs (4 atoms, 2 bands): from 9 s (135 irreducible k-points) to 58 s (2,093 irreducible k-points) on 4 vCPUs (AMD EPYC), summing to 92 s.", "BoltzTraP2, band interpolation and Boltzmann transport (4 atoms, 2 bands, 5,580 irreducible k-points): 3.9 min on 32 vCPUs (AMD EPYC).", "Together these used 2.4 vCPU-hours."]}}